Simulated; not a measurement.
{"formula": "Sr2PtRhN2", "space_group": "Pmmm", "property": "electric field gradients and quadrupole couplings", "method": {"name": "r²SCAN", "program": "dft", "known_error": "In our tests on 74 crystals, 83 quadrupole couplings of various elements lay typically 10% from the measured ones, and within 25% four times in five, though small ones can be far off."}, "notes": ["The gradients are for atoms at rest. Vzz is the tensor's principal value of largest size. A coupling is the size of eQVzz/h, for the isotope's tabulated quadrupole moment Q (Stone, IAEA, INDC(NDS)-0833, 2021). A site's number counts its element's sites in the structure's order.", "Spin–orbit coupling is left out, which can move the gradients at and beside Pt. In our tests it moved some heavy elements' by next to nothing, and Bi's in Bi₂Se₃ by over half."], "caution": "Some of these results are doubtful; see the notes after them.", "values": {"sites": {"Sr": {"Vzz_1e21_V_per_m2": -4.2, "asymmetry": 0.0, "isotope": "87Sr", "quadrupole_coupling_size_MHz": 31.0, "highest_NQR_line_MHz": 5.17}, "Pt": {"Vzz_1e21_V_per_m2": null}, "Rh": {"Vzz_1e21_V_per_m2": -14.6, "asymmetry": 0.13}, "N1": {"Vzz_1e21_V_per_m2": -1.18, "asymmetry": 0.14, "Vzz_axis": "along b (towards a neighbouring Pt)", "isotope": "14N", "quadrupole_coupling_size_MHz": 0.582, "highest_NQR_line_MHz": 0.457}, "N2": {"Vzz_1e21_V_per_m2": -4.54, "asymmetry": 0.09, "Vzz_axis": "along a (towards a neighbouring Rh)", "isotope": "14N", "quadrupole_coupling_size_MHz": 2.24, "highest_NQR_line_MHz": 1.74}}}, "structure": {"cell": {"a": 3.778, "b": 3.806, "c": 7.761}, "sites": [["Sr", "2q", 0, 0, 0.2545], ["Pt", "1f", 0.5, 0.5, 0], ["Rh", "1h", 0.5, 0.5, 0.5], ["N", "1b", 0.5, 0, 0], ["N", "1g", 0, 0.5, 0.5]], "relaxed_in": "r²SCAN", "starting_structure": "a calculated one from the Open Quantum Materials Database"}, "ground_state": {"method": "r²SCAN", "program": "dft", "energy_above_hull_meV_per_atom": 0, "magnetic_order": "none"}, "notes_on_the_results": {"notes": ["In 10²¹ V/m², Vzz comes out as −45.8 (asymmetry 0.06) at Pt. That isn't given as a value, since it's what is left of large parts that cancel, on which our codes have disagreed.", "At N1, a coarser mesh of k-points changes the gradient by 5%.", "By Löwdin's projections, N1's p orbital along the axis of Vzz holds 1.42 electrons, and the two across it 1.38 each on average; N2's p orbital along the axis of Vzz holds 1.46 electrons, and the two across it 1.32 each on average. These counts move charge from anions to cations, so they compare only between sites with like neighbours, and to about 0.03 electron. In our tests an imbalance of under 0.2 electron followed the gradient poorly.", "At Sr and Rh, a coarser mesh of k-points may change the gradient by up to a quarter, or by 0.04 × 10²¹ V/m² where it is small."]}, "run_times": {"this_property": ["r²SCAN single point with electric field gradients (6 atoms, 3,564 k-points): 17 s on 16 vCPUs (AMD EPYC).", "r²SCAN single point with electric field gradients (6 atoms, 1,690 k-points): 27 s on 4 vCPUs (AMD EPYC).", "r²SCAN single point (6 atoms, 800 k-points): 21 s on 4 vCPUs (AMD EPYC).", "Together these used 7.7 vCPU-minutes."]}}